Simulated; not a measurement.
{"formula": "AgInS2", "space_group": "Pna2_1", "property": "point defect", "of": {"defect": "interstitial In"}, "method": {"name": "HSE06 supercell at one k-point, with the atoms held where r²SCAN left them after a search in PBEsol, and corrected for its size", "program": "VASP 6.6.1, with our DFT code for the band gap and the permittivities, and pydefect 0.10.1 for the correction", "known_error": "This sort of defect wasn't checked systematically, but donors' levels deeper than 0.1 eV were 0.3 eV from measured ones on average, and anion vacancies' 0.5 eV."}, "notes": ["Charges from +3 to +1 were calculated, in a supercell of 48 atoms whose images lie 9.8 Å apart. There, at one mean-value k-point, away from Γ, VASP relaxed 20 defect structures with PBEsol, and then, with r²SCAN, the best at each charge that the defect held. A relaxation stops, often at its first step in the second functional, once it is predicted to gain under 4 meV more in the first or 8 meV in the second, and that gain is counted. One that runs out of steps may have up to 50 meV left. The size correction (after Kumagai and Oba) uses a static permittivity of 9.1 to 9.7 by axis.", "Only its likeliest places were calculated, so a lower one may have been missed. Only the nearest neighbours are listed, so longer bonds may be left out.", "A shallow level's depth isn't the hybrid's own, since the model takes its mass and permittivity from the study in r²SCAN.", "Each charge's spin was chosen in PBEsol, at a k-point that splits degenerate levels, so a higher one may be the true one.", "The remaining notes are on the crystal's structure and ground state.", "r²SCAN puts Cu's and Ag's filled d levels too high, so such a compound's gap is typically 0.6 to 1.1 eV too narrow, and can close."], "caution": "Some of these results are doubtful; see the notes after them.", "structure": {"cell": {"a": 7.049, "b": 8.297, "c": 6.744}, "sites": [["Ag", "4a", 0.0883, 0.124, 0], ["In", "4a", 0.0771, 0.6258, -0.0046], ["S", "4a", 0.0719, 0.6217, 0.3637], ["S", "4a", 0.0892, 0.1285, 0.3786]], "relaxed_in": "r²SCAN", "starting_structure": "a measured one from the Crystallography Open Database"}, "values": {"host_band_gap_eV": 1.6, "stable_charges": [3, 1, 0], "further_charges_may_be_stable": true, "transition_levels": [{"charges": "+3/+1", "above_valence_band_eV": 1.02, "below_conduction_band_eV": 0.58}, {"charges": "+1/0", "above_valence_band_eV": 1.58, "below_conduction_band_eV": 0.02, "kind": "shallow donor"}]}, "ground_state": {"method": "r²SCAN", "program": "our DFT code", "energy_above_hull_meV_per_atom": 0, "magnetic_order": "none"}, "notes_on_the_results": {"notes": ["VASP then ran HSE06 on five of the defect's structures and on the perfect cell, with the atoms held. Those are the states that were stable in r²SCAN or might become so, and the hybrid hasn't tested any other charge. The valence-band top is the perfect cell's highest level, moved by r²SCAN's step from its k-point to the true top, and the gap of 1.6 eV is HSE06's by our DFT code.", "As the Fermi level rises through the gap, the defect's charge goes from +3 to +1, then 0. (+3/+1) lies 1.02 eV above the valence-band top and 0.58 eV below the conduction-band bottom. It takes more than one electron at once (negative U), and there the charge +2 lies 0.16 eV higher. (+1/0) is shallow: no supercell had that charge, and a hydrogen-like model with a calculated band mass of 0.16 free-electron masses binds it by roughly 0.024 eV. No negative state was found to be stable in the gap.", "At a charge of +3, it has 4 S at 2.47 to 2.52 Å, and one Ag atom has moved 3.4 Å away from it. At a charge of +1, it has 3 Ag at 2.77 to 3.12 Å, 6 S at 2.77 to 3.23 Å and 2 In at 3.05 to 3.34 Å.", "With self-interaction taken out, the study in r²SCAN traps an electron 0.63 eV from the conduction-band bottom, at a charge of +2. Methods can differ by half an eV or more on such a carrier, even on one structure.", "No run was made at a charge of 0, so a deeper state there isn't ruled out. No run was made at a negative charge, since the search stops where PBEsol shows no level of the defect's own for more electrons, so such a state isn't ruled out. At charges of +3 and +1, seven of the structures began with this In exchanged with a nearby Ag. Low-lying results were relaxed at neighbouring charges too. The promising ones were relaxed with r²SCAN too, and were to count only where they lay over 0.05 eV below the best other structure. In VASP's runs with r²SCAN, those led to a lower structure than the rest of the search did, by 0.85 eV at +3 and 0.17 eV at +2. At +2 the hybrid was run both on the best of those structures and on the best other one, and took the lower by its own energies. At +3 and +2 this In has taken the place of one Ag, and lies 0.07 Å from that site. So the defect is there really In on Ag's site, with an interstitial Ag 3.00 to 3.44 Å away. At +3 that Ag has 6 S at 2.66 to 3.07 Å, 2 Ag at 2.76 Å and 1 In at 2.98 Å. No barrier between the forms was calculated, so a higher one may persist, with other levels. Not every stable charge has that form, and a level between two forms holds only in equilibrium, since the atoms have to change places. The distortions that might trap a carrier at +3 were sought only on the In and the atoms nearest it, which needn't include the displaced Ag. Once this In has the site of one Ag, and that atom lies about 4.4 Å away or more, the two are taken as separate defects, and aren't counted here. Those may together cost less.", "Another form of this crystal is 1 meV per atom lower, so this one may be unstable to a distortion that this supercell can't hold."]}, "run_times": {"this_property": ["Our DFT code, r²SCAN single point (16 atoms, 36 k-points): 14 s on 4 vCPUs (AMD EPYC).", "Our DFT code, HSE06 single point (16 atoms, 54 k-points): 3.7 min on 16 vCPUs (AMD EPYC).", "Our DFT code, r²SCAN single point with band energies (16 atoms, 54 k-points, bands at 4 k-points): 22 s on 4 vCPUs (AMD EPYC).", "Our DFT code, r²SCAN DFPT Γ-point phonons, permittivity and Born charges with their ground state (16 atoms, 72 k-points, 294-point k-mesh for the density and further k-points of its own for the field's response): 3.9 min on 16 vCPUs (AMD EPYC).", "pydefect, finite-size charge corrections, 38 runs: 2 to 6 s each on 4 vCPUs, summing to 1.9 min.", "Its runs, timed or not, include those on the perfect crystal, and the semilocal search for the defect's structures."]}}